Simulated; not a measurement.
{"formula": "Ba7Al4Ge9", "space_group": "Fmm2", "property": "orbital make-up of the electronic states", "method": {"name": "r²SCAN, with Löwdin's projections of the states", "program": "our DFT code", "known_error": "In our tests on 61 crystals, our DFT code and VASP agreed within 0.05 eV on a centre and 1 point on a share nine times in ten, but another choice of orbitals often changes a share by 10 to 60% of itself, and typically moves a centre by 0.1 eV, or by 0.3 for an early metal's d and 0.7 for a metal's p."}, "notes": ["Our DFT code projects the states on free atoms' orbitals, made orthogonal by Löwdin's method, and our own script averages over energy, so counts and shares are approximate.", "A shell's centre is the mean energy of the middle 80% of its filled states, over all its element's atoms, and its marks are the means around their 10% and 90% points. Its count includes its share of the bonds, so a formally empty shell has one too.", "Energies are from the Fermi level, and states are counted down to −17 eV. A shell may have gaps between its marks, so its centre is a mean and needn't be a level. Weight in a distant band can pull a mark far out, and the centre too.", "Densities of states are of both spins, and are converged to about 5%, except beside narrow peaks and in dips. Those at the Fermi level are averaged over about 0.1 eV, so beside a steep edge they take in its tail.", "The rest of the states lies in shells that aren't named, such as most elements' outer s, or in no orbital, as between the atoms. Most metals' empty p shells aren't projected on, so their neighbours' counts and shares take in part of that weight.", "The empty d shell of Ba is projected on for the shares, and not for the counts.", "The d shell of Ba is wide enough to take in part of the neighbours' states, so its weight at the Fermi level can be too high.", "These states are calculated without spin–orbit coupling, which would split Ba 5p."], "values": {"filled_shells": {"Ba 5p": {"electrons_per_atom": 6.0, "centre_eV": -13.93, "lower_mark_eV": -14.2, "upper_mark_eV": -13.5}, "Al 3p": {"electrons_per_atom": 2.3, "centre_eV": -3.72, "lower_mark_eV": -10.2, "upper_mark_eV": -1.0}, "Ge 4s": {"electrons_per_atom": 1.5, "centre_eV": -8.34, "lower_mark_eV": -10.5, "upper_mark_eV": -4.4}, "Ge 4p": {"electrons_per_atom": 3.4, "centre_eV": -2.41, "lower_mark_eV": -6.4, "upper_mark_eV": -0.9}}, "states_at_the_fermi_level_per_eV_per_atom": 0.37, "mean_states_per_eV_per_atom_in_ranges_from_the_fermi_level": {"−1.5 to 0 eV": 0.39, "−0.3 to 0 eV": 0.28, "0 to 0.3 eV": 0.31, "0 to 1.5 eV": 0.43}, "shares_at_the_fermi_level_percent": {"Ba 5d": 47, "Ge 4p": 28, "Al 3p": 12, "Ge 4s": 5, "the rest": 8}, "states_at_the_fermi_level_per_eV_per_atom_of_its_element": {"Ba 5d": 0.5, "Al 3p": 0.21, "Ge 4s": 0.039, "Ge 4p": 0.23}}, "structure": {"cell": {"a": 10.395, "b": 25.778, "c": 8.7}, "sites": [["Ba", "4a", 0, 0, 0], ["Ba", "8b", 0.25, 0.25, 0.079], ["Ba", "16e", 0.2228, 0.1025, 0.3333], ["Al", "8c", 0, 0.0607, 0.626], ["Al", "8c", 0, 0.2002, 0.8349], ["Ge", "4a", 0, 0, 0.3892], ["Ge", "8c", 0, 0.145, 0.0674], ["Ge", "8c", 0, 0.1558, 0.5847], ["Ge", "8c", 0, 0.2031, 0.3195], ["Ge", "8d", 0.1899, 0, 0.6058]], "relaxed_in": "r²SCAN", "starting_structure": "a calculated one from the Materials Project"}, "ground_state": {"method": "r²SCAN", "program": "our DFT code", "energy_above_hull_meV_per_atom": 2, "magnetic_order": "none"}, "notes_on_the_results": {"notes": ["Within 1.5 eV of the Fermi level the density of states, per eV and atom and averaged over about 0.1 eV, is highest (0.80) at the lower end of that range. Within 1.5 eV of the Fermi level it is lowest (0.20) at −0.30 eV."]}, "run_times": {"this_property": ["Our DFT code, r²SCAN single point with density of states, 2 runs (20 atoms, 6×6×6 k-mesh, 10×10×10 k-mesh for the density of states): 2.8 to 3.1 min each on 16 vCPUs (AMD EPYC).", "Of these, the runs added for the analysis of the shells (methods run: r²SCAN) used 50 vCPU-minutes.", "Of these, the runs added for the analysis of the Fermi level (methods run: r²SCAN) used 45 vCPU-minutes.", "A calculation may also rest on runs that weren't added for it."]}}